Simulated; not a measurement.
{"formula": "NaLiPu2Se4", "space_group": "Cmcm", "property": "electric field gradients and quadrupole couplings", "method": {"name": "r²SCAN+rVV10", "program": "dft", "known_error": "In our tests on 74 crystals, none a known magnet or with a U, 83 quadrupole couplings lay typically 10% from the measured ones, but small ones can be far off, and in four salts with nearly degenerate d orbitals Fe's Mössbauer splittings were mostly 1.6 to 3 times too large."}, "notes": ["The gradients are for atoms at rest. Vzz is the tensor's principal value of largest size. A coupling is the size of eQVzz/h, for the isotope's tabulated quadrupole moment Q (Stone, IAEA, INDC(NDS)-0833, 2021). A site's number counts its element's sites in the structure's order.", "Spin–orbit coupling is left out, which can move the gradients at and beside Pu. In our tests it moved some heavy elements' by next to nothing, and Bi's in Bi₂Se₃ by over half.", "The gradients are those of the magnetic state, whose order, uneven filling of the orbitals or slight distortion can give a site a gradient or an asymmetry that the structure's symmetry forbids. Where it makes a site's atoms differ, the largest is given. An NQR line leaves out the hyperfine field of that order, which would split it.", "The remaining notes are on the crystal's structure and ground state.", "A partly filled 5f shell has several states in r²SCAN, and a calculation can end in one that is up to 0.1 eV per atom above the lowest, with another gap and another ranking of the magnetic orders.", "r²SCAN puts the filled 5f levels of plutonium too high and the empty ones too low, so the real gap may be much wider than r²SCAN's.", "With spin–orbit coupling a gap in r²SCAN+rVV10 is usually too narrow, so it needn't be nearer the real one than the gap without.", "r²SCAN+rVV10 can choose the wrong magnetic order, or give one to a crystal that really has none."], "caution": "The crystal's structure or ground state is in some doubt; see the notes after the results.", "values": {"sites": {"Na": {"Vzz_1e21_V_per_m2": 0.45, "asymmetry": 0.4, "Vzz_axis": "along c", "isotope": "23Na", "quadrupole_coupling_size_MHz": 1.12, "highest_NQR_line_MHz": 0.575}, "Li": {"Vzz_1e21_V_per_m2": 0.05, "asymmetry": 0.66, "isotope": "7Li", "quadrupole_coupling_size_MHz": 0.048, "highest_NQR_line_MHz": 0.026}, "Pu": {"Vzz_1e21_V_per_m2": null}, "Se1": {"Vzz_1e21_V_per_m2": -4.72, "asymmetry": 0.5}, "Se2": {"Vzz_1e21_V_per_m2": -3.18, "asymmetry": 0.26}, "Se3": {"Vzz_1e21_V_per_m2": -1.88, "asymmetry": 0.65}}}, "structure": {"cell": {"a": 4.197, "b": 13.719, "c": 14.525}, "sites": [["Na", "4c", 0, 0.1098, 0.25], ["Li", "4c", 0, 0.8452, 0.25], ["Pu", "8f", 0, 0.3672, 0.063], ["Se", "4a", 0, 0, 0], ["Se", "4c", 0, 0.4468, 0.25], ["Se", "8f", 0, 0.2679, 0.6157]], "relaxed_in": "r²SCAN+rVV10", "starting_structure": "a calculated one from the Alexandria database"}, "ground_state": {"method": "r²SCAN+rVV10", "program": "dft", "energy_above_hull_meV_per_atom": 58, "magnetic_order": "antiferromagnetic"}, "notes_on_the_results": {"notes": ["In 10²¹ V/m², Vzz comes out as +4.47 (asymmetry 0.35) at Pu. That isn't given as a value, since the f shell may be partly filled, and this calculation can't be relied on for which of its orbitals are filled.", "The remaining notes are on the crystal's structure and ground state.", "The ground state's moments on plutonium are the spins alone, without the orbital moments that spin–orbit coupling brings. The real moments on plutonium, and their order, may be quite different, or they may vanish.", "In rougher runs, whose k-points may differ, another magnetic order lies only 0.2 meV per Pu above the one that is given, and has a gap in r²SCAN+rVV10 that is about 0.3 eV narrower."]}, "run_times": {"this_property": ["r²SCAN+rVV10 single point with electric field gradients (16 atoms, 240 k-points, spin-polarised): 4.9 min on 16 vCPUs (Intel Xeon)."]}}